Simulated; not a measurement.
{"formula": "HfSbSe4", "space_group": "C2/m", "property": "one free layer's structure and bands, and the energy to peel it off the crystal", "method": {"name": "r²SCAN+rVV10", "program": "dft", "known_error": "In our tests its exfoliation energies lay within the wide scatter of measurements for three crystals and 35% under the one measurement for a fourth, and of gapless layers only graphene has been compared, whose work function it put 0.3 eV too low."}, "notes": ["The layer's values leave out spin–orbit coupling.", "The shortest contact between the crystal's layers is Se–Se.", "The layer was relaxed with about 14 Å of vacuum between its images, keeping its symmetry, and wasn't tested for distortions or unstable vibrations. Its cell is converged to about 0.3% by its stress, with any steps made between relaxations in fixed cells.", "The space group and the ground state are the bulk crystal's, as are the sizes of the errors in the later notes, though their warnings about the method hold for the layer too."], "structure": {"free_layer": {"layer_group_in_its_standard_setting": "p2/m11", "cell": {"a": 3.792, "b": 6.732, "gamma": 90.0}, "columns": ["element", "x", "y", "height_Å"], "atoms": [["Hf", 0.0, 0.0, 0.0], ["Sb", 0.5, 0.5, 0.0], ["Se", 0.0, 0.6801, -1.584], ["Se", 0.5, 0.1623, -1.547], ["Se", 0.5, 0.8377, 1.547], ["Se", 0.0, 0.3199, 1.584]], "relaxed_in": "r²SCAN+rVV10"}, "bulk_crystal": {"cell": {"a": 14.077, "b": 3.78, "c": 6.751, "beta": 118.44}, "sites": [["Hf", "2a", 0, 0, 0], ["Sb", "2d", 0, 0.5, 0.5], ["Se", "4i", 0.129, 0, 0.448], ["Se", "4i", 0.3752, 0, 0.0382]], "relaxed_in": "r²SCAN+rVV10", "starting_structure": "a calculated one from the Alexandria database"}}, "values": {"exfoliation_energy_meV_per_Å2": 17.6, "exfoliation_energy_meV_per_atom": 75, "layer_band_gap_eV": 0.0, "layer_states_at_fermi_level_per_eV_per_atom": 0.35, "layer_work_function_eV": 5.74, "layer_magnetic_order": "none", "layer_thickness_between_outermost_nuclei_Å": 3.17, "layer_strain_when_freed_percent": {"least": -0.3, "greatest": 0.3}, "layer_spacing_in_the_crystal_Å": 6.19, "shortest_contact_between_layers_Å": 3.66}, "ground_state": {"method": "r²SCAN+rVV10", "program": "dft", "energy_above_hull_meV_per_atom": 48, "magnetic_order": "none"}, "run_times": {"this_property": ["r²SCAN+rVV10 single point, 10 runs (6 atoms): from 15 s (120 k-points, spin-polarised, cell with vacuum) to 31 s (1,320 k-points) on 16 vCPUs (AMD EPYC), summing to 4.1 min.", "r²SCAN+rVV10 single point, 2 runs (6 atoms, cell with vacuum): 20 s (120 k-points) and 22 s (135 k-points) on 4 vCPUs (AMD EPYC).", "r²SCAN+rVV10 relaxation in a fixed cell, 4 runs (6 atoms, 120 k-points, cell with vacuum): from 11 s (4 steps) to 15 s (5 steps) on 16 vCPUs (AMD EPYC), summing to 54 s.", "r²SCAN+rVV10 single point with band energies (6 atoms, 135 k-points, bands at 162 k-points, cell with vacuum): 17 s on 16 vCPUs (AMD EPYC).", "Together these used 88 vCPU-minutes."]}}